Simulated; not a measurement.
{"formula": "Ag2AuSnS4", "space_group": "I-42m", "property": "electric field gradients and quadrupole couplings", "method": {"name": "r²SCAN", "program": "dft", "known_error": "These runs use's own PAW data, which differ from the ground state's."}, "notes": ["The gradients are for atoms at rest. Vzz is the tensor's principal value of largest size. A coupling is the size of eQVzz/h, for the isotope's tabulated quadrupole moment Q (Stone, IAEA, INDC(NDS)-0833, 2021).", "Spin–orbit coupling is left out, which can move the gradients at and beside Au and Sn. In our tests it moved some heavy elements' by next to nothing, and Bi's in Bi₂Se₃ by over half."], "caution": "Some of these results are doubtful; see the notes after them.", "values": {"sites": {"Ag": {"Vzz_1e21_V_per_m2": -2.76, "asymmetry": 0.0}, "Au": {"Vzz_1e21_V_per_m2": 6.99, "asymmetry": 0.0, "Vzz_axis": "along c", "isotope": "197Au", "quadrupole_coupling_size_MHz": 92.5, "highest_NQR_line_MHz": 46.2}, "Sn": {"Vzz_1e21_V_per_m2": 0.47, "asymmetry": 0.0}, "S": {"Vzz_1e21_V_per_m2": 10.2, "asymmetry": 0.61, "isotope": "33S", "quadrupole_coupling_size_MHz": 17.1, "highest_NQR_line_MHz": 9.03}}}, "structure": {"cell": {"a": 5.736, "c": 11.495}, "sites": [["Ag", "4d", 0, 0.5, 0.25], ["Au", "2a", 0, 0, 0], ["Sn", "2b", 0, 0, 0.5], ["S", "8i", 0.2464, 0.2464, 0.3794]], "relaxed_in": "r²SCAN", "starting_structure": "a calculated one from the Alexandria database"}, "ground_state": {"method": "r²SCAN", "program": "dft", "energy_above_hull_meV_per_atom": 102, "magnetic_order": "none"}, "notes_on_the_results": {"notes": ["By Löwdin's projections in the DFT code, Au's d orbitals hold 9.67 electrons, and dxy + dx²−y² − (dxz + dyz)/2 − dz² is −0.03, with z along the axis of Vzz. These counts move charge from anions to cations, so they compare only between sites with like neighbours, and to about 0.03 electron. A positive imbalance makes Vzz more positive, but uneven p orbitals, which aren't counted, often outweigh it.", "The gradient at Au is less sure than the known error says. Those of linear gold(I) were 11 to 38% too small, and those of square-planar gold(III) up to 1.9 mm/s off, most of all where the measured one is near zero.", "At Ag, Sn and S, a coarser mesh of k-points may change the gradient by up to a quarter, or by 0.04 × 10²¹ V/m² where it is small."]}, "run_times": {"this_property": ["r²SCAN single point with electric field gradients (8 atoms, 2,000 k-points): 61 s on 4 vCPUs (Intel Xeon).", "r²SCAN single point with electric field gradients on a coarser k-mesh as a check (8 atoms, 972 k-points): 39 s on 4 vCPUs (Intel Xeon).", "r²SCAN single point (8 atoms, 432 k-points): 37 s on 4 vCPUs (Intel Xeon).", "Together these used 9.1 vCPU-minutes."]}}